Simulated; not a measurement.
{"formula": "BaGa2Se4", "space_group": "I422", "property": "Bader charges", "method": {"name": "r²SCAN+rVV10, with Bader's analysis of the density", "program": "our DFT code", "known_error": "In our tests on over 100 crystals, our DFT code's and VASP's mean charges of an element differed by 0.01 e in the median, and by about 0.3 e at most, in perchlorates, where our DFT code's match a calculation with all the electrons."}, "notes": ["A Bader charge is not an oxidation state: in a salt it's usually smaller, and in an alloy it also counts how the atoms share the space.", "Our own script averages the atoms' charges, and gives any maximum of the density on a bond between two like atoms of a non-metal or metalloid to those atoms.", "The remaining notes are on the crystal's structure and ground state.", "The gap in r²SCAN+rVV10 is typically 20 to 30% too narrow, by our tests."], "structure": {"cell": {"a": 7.995, "c": 6.242}, "sites": [["Ba", "2a", 0, 0, 0], ["Ga", "4c", 0, 0.5, 0], ["Se", "8j", 0.1636, 0.6636, 0.25]], "relaxed_in": "r²SCAN+rVV10", "starting_structure": "a calculated one from the Open Quantum Materials Database"}, "values": {"mean_charges_e": {"Ba": 1.51, "Ga": 1.08, "Se": -0.92}, "mean_basin_volumes_Å3": {"Ba": 27.8, "Ga": 13.8, "Se": 35.2}}, "ground_state": {"method": "r²SCAN+rVV10", "program": "our DFT code", "energy_above_hull_meV_per_atom": 8, "magnetic_order": "none"}, "notes_on_the_results": {"notes": ["The remaining notes are on the crystal's structure and ground state.", "The crystal lies 8 meV per atom above another structure of this formula, one from the Materials Project in space group Cccm."]}, "run_times": {"this_property": ["Our DFT code, r²SCAN+rVV10 single point with Bader charges (7 atoms, 192 k-points): 20 s on 4 vCPUs (AMD EPYC)."]}}